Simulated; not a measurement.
{"formula": "WMo2Fe", "space_group": "Cmmm", "property": "relaxed structure and formation energy", "method": {"name": "r²SCAN", "program": "dft", "known_error": "On magnetic metals in our tests, it missed measured formation enthalpies by 0.08 eV per atom and volumes by 2% on average. Its competing phases and elements may have used any of our builds. Put on one zero, their energies agreed within 0.13 meV per atom in nine of ten, but about one magnetic run in fifty ended in another state."}, "notes": ["A learned potential took the relaxation's first steps, and DFT finished it. No distortion of lower symmetry was looked for, except any that an order of spins or orbitals brings, so the crystal may be unstable against one.", "The values with spin–orbit coupling rest on a further run, with no atom moved and the spins started along c. All the others leave it out.", "The hull is built from a list of measured and predicted phases of these elements, in the same method. Most of those were relaxed by a learned potential and then loosely by DFT, which in a few left the potential's cell as it was.", "In our tests the cohesive energies of 22 transition metals missed by 0.4 eV per atom on average, and a compound carries its elements' errors in proportion.", "The states at the Fermi level are averaged over about 0.1 eV.", "The formation energy is relative to bcc W, bcc Mo and ferromagnetic bcc Fe.", "Our list of phases has no other structure of this formula, so none was compared.", "r²SCAN puts the magnetic metals Cr, Fe and Co too low in energy beside many of their compounds, so one that has been made can seem unstable, most of all where that element is among its competing phases. In our tests, the formation energies of CoSb, Co₂P, Zr₂Co, HfCo₂, FeGe, FeSi and Cr₃Si lay about 0.1 to 0.2 eV per atom above measured ones, but those of Pt's alloys with Cr or Fe (CrPt₃, FePt, FePt₃ and Fe₃Pt) lay about as far below.", "r²SCAN can give a metal moments that are too large, or that the real one lacks, and can choose the wrong order."], "structure": {"cell": {"a": 3.152, "b": 4.341, "c": 8.679}, "sites": [["W", "2a", 0, 0, 0], ["Mo", "4l", 0, 0.5, 0.2597], ["Fe", "2d", 0, 0, 0.5]], "relaxed_in": "r²SCAN", "before_relaxation": {"source": "a calculated one from the Alexandria database", "space_group": "Cmmm", "cell": {"a": 3.167, "b": 4.369, "c": 8.675}, "sites": [["W", "2a", 0, 0, 0], ["Mo", "4l", 0, 0.5, 0.2617], ["Fe", "2d", 0, 0, 0.5]]}}, "values": {"formation_energy_eV_per_atom": 0.087, "energy_above_hull_meV_per_atom": 91, "cohesive_energy_eV_per_atom": 5.89, "band_gap_eV": 0.0, "states_at_fermi_level_per_eV_per_atom": 0.51, "unenhanced_sommerfeld_coefficient_mJ_per_K2_per_mol_of_atoms": 1.2, "density_g_per_cm3": 12.07, "volume_Å3_per_atom": 14.85, "magnetic_order": "antiferromagnetic", "kind_of_order_is_decided_in_this_method": true, "net_moment_μB_per_formula_unit": 0.0, "formation_energy_with_spin_orbit_eV_per_atom": 0.092, "band_gap_with_spin_orbit_eV": 0.0, "states_at_fermi_level_with_spin_orbit_per_eV_per_atom": 0.51, "dimensions_of_bonding": 3, "is_polar": false, "nearest_neighbours_Å": {"Mo–Fe": 2.61, "W–W": 2.68}, "neighbours": {"W": "6 W (4 at 2.68 and 2 at 3.15 Å) and 8 Mo (4 at 2.75 and 4 at 3.13 Å)", "Mo": "4 Fe (2 at 2.61 and 2 at 3.01 Å), 6 Mo (4 at 2.68 and 2 at 3.15 Å) and 4 W (2 at 2.75 and 2 at 3.13 Å)", "Fe": "8 Mo (4 at 2.61 and 4 at 3.01 Å) and 4 Fe at 2.68 Å"}, "lowest_mixture_of_other_formulas": [{"formula": "WMo", "space_group": "Pm-3m", "share_of_atoms": 0.5, "formation_energy_eV_per_atom": -0.008, "structure_is_from": "OQMD"}, {"formula": "Fe", "share_of_atoms": 0.25}, {"formula": "Mo", "share_of_atoms": 0.25}], "energy_above_that_mixture_meV_per_atom": 91}, "run_times": {"relaxation_and_ground_state": ["The learned potential PET-OMat, first guess at the structure, which DFT may not use (4 atoms): 8 s on 4 vCPUs (Intel Xeon).", "r²SCAN single point, 9 runs: from 6 s (4 atoms, 216 k-points, spin-polarised) to 22 s (8 atoms, 400 k-points, spin-polarised, light settings) on 4 vCPUs, summing to 2.1 min.", "r²SCAN single point, 8 runs (spin-polarised): from 8 s (8 atoms, 512 k-points, light settings) to 39 s (16 atoms, 200 k-points, light settings) on 16 vCPUs, summing to 3.0 min.", "r²SCAN relaxation (4 atoms, 576 k-points, spin-polarised, 6 steps): 18 s on 4 vCPUs (AMD EPYC).", "r²SCAN relaxation, 4 runs (spin-polarised): from 16 s (8 atoms, 336 k-points, 7 steps) to 30 s (8 atoms, 392 k-points, 5 steps) on 16 vCPUs, summing to 86 s.", "r²SCAN single point with band energies (8 atoms, 972 k-points, bands at 330 k-points, spin-polarised): 46 s on 16 vCPUs (Intel Xeon).", "r²SCAN single point with density of states (8 atoms, 162 k-points, 1,296-point k-mesh for the density of states, spin-polarised): 16 s on 16 vCPUs (AMD EPYC).", "r²SCAN+SOC single point with density of states (8 atoms, 162 k-points, 1,296-point k-mesh for the density of states): 35 s on 16 vCPUs (AMD EPYC).", "Together these used 1.8 vCPU-hours."]}}